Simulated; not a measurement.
{"formula": "Rb2SeCl4", "space_group": "I4/mmm", "property": "relaxed structure and formation energy", "method": {"name": "r²SCAN+rVV10", "program": "dft"}, "notes": ["A learned potential took the relaxation's first steps, and DFT finished it. No distortion of lower symmetry was looked for, except any that an order of spins or orbitals brings, so the crystal may be unstable against one.", "The hull is built from a list of measured and predicted phases of these elements, in the same method. Most of those were relaxed by a learned potential and then loosely by DFT, which in a few left the potential's cell as it was.", "The formation energy is relative to bcc Rb, trigonal Se and Cl₂ molecules.", "Our list of phases has no other structure of this formula, so none was compared.", "The gap of a halide in r²SCAN+rVV10 is typically 25 to 35% too narrow, by our tests."], "values": {"formation_energy_eV_per_atom": -1.513, "energy_above_hull_meV_per_atom": 44, "cohesive_energy_eV_per_atom": 2.89, "band_gap_eV": 2.46, "gap_is_direct": false, "least_direct_gap_eV": 2.52, "density_g_per_cm3": 2.91, "volume_Å3_per_atom": 31.89, "magnetic_order": "none", "dimensions_of_bonding": 3, "is_polar": false, "nearest_neighbours_Å": {"Se–Cl": 2.46, "Rb–Cl": 3.33}, "neighbours": {"Rb": "8 Cl at 3.33 Å [RbCl₈ cube]", "Se": "4 Cl at 2.46 Å [SeCl₄ square]", "Cl": "1 Se at 2.46 Å and 4 Rb at 3.33 Å"}, "lowest_mixture_of_other_formulas": [{"formula": "Rb2SeCl6", "space_group": "Fm-3m", "share_of_atoms": 0.643, "formation_energy_eV_per_atom": -1.407, "structure_is_from": "the Materials Project"}, {"formula": "RbCl", "space_group": "Pm-3m", "share_of_atoms": 0.286, "formation_energy_eV_per_atom": -2.282, "structure_is_from": "the Materials Project"}, {"formula": "Se", "share_of_atoms": 0.071}], "energy_above_that_mixture_meV_per_atom": 44}, "structure": {"cell": {"a": 7.21, "c": 8.588}, "sites": [["Rb", "4d", 0, 0.5, 0.25], ["Se", "2a", 0, 0, 0], ["Cl", "8h", 0.2415, 0.2415, 0]], "relaxed_in": "r²SCAN+rVV10", "before_relaxation": {"source": "a calculated one from the Alexandria database", "space_group": "I4/mmm", "cell": {"a": 7.457, "c": 8.932}, "sites": [["Rb", "4d", 0, 0.5, 0.25], ["Se", "2a", 0, 0, 0], ["Cl", "8h", 0.2347, 0.2347, 0]]}}, "notes_on_the_results": {"notes": ["The RbCl in the mixture lies 5 meV per atom below its usual form, which is in space group Fm-3m (COD 9009736).", "The relaxed crystal is itself among the listed phases, one from Alexandria.", "No moments survive from a start with parallel spins.", "The band gap is indirect, from the zone-boundary point k = (0.5, 0.5, 0.5) to a point near k = (0.52, 0, 0). The least direct gap lies at a point near k = (0.55, 0, 0). Here k is in the reciprocal axes of the conventional cell."], "on_the_method": {"known_error": "On compounds with a large volume per atom in our tests, it missed measured formation enthalpies by 0.06 eV per atom and volumes by 1.7% on average. Its competing phases and elements may have used any of our builds. Put on one zero, their energies agreed within 0.13 meV per atom in nine of ten, but about one magnetic run in fifty ended in another state."}}, "run_times": {"relaxation_and_ground_state": ["The learned potential PET-MAD, first guess at the structure, which DFT may not use (7 atoms): 9 s on 4 vCPUs (Intel Xeon).", "r²SCAN+rVV10 single point, 2 runs (7 atoms): 11 s (192 k-points) and 13 s (75 k-points, spin-polarised) on 4 vCPUs (Intel Xeon).", "r²SCAN+rVV10 relaxation (7 atoms, 75 k-points, 6 steps): 21 s on 4 vCPUs (Intel Xeon).", "r²SCAN+rVV10 single point with band energies, 2 runs (7 atoms, 75 k-points): 7 s (bands at 12 k-points) and 12 s (bands at 37 k-points) on 4 vCPUs (Intel Xeon).", "Together these used 4.9 vCPU-minutes."]}}